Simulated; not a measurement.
{"series": "O₂ molecules in amorphous In–Ga–Zn oxides with In:Ga = 5:1", "what_changes": "Zn's share of the cations, and the rate of cooling where the members' names differ in it", "about": "These values are gathered from the members' own records, and the series may have further members that aren't given here. A pair of members is compared in the methods that have both. The methods disagree on it if two put it in opposite orders, each by more than any stated margin, and it's otherwise too close to tell if one is within that margin. Signs are counted likewise. A percentage is null where the mean size is within the margin. Agreement between methods doesn't show that they're right.", "quantities": [{"quantity": "the mean over sites of the level (0/−2) from the conduction edge, in eV", "methods_and_checks": ["Plane-wave PAW DFT in our DFT code, in periodic amorphous cells of about 72 metal atoms that a learned potential quenched and r²SCAN relaxed. r²SCAN found the structures, and the hybrids are single points there. DD-PBE0 has 1/ε∞ of exact exchange, and HISS is a double range-separated hybrid. Each site is an O that was chosen beside its cell's widest void. \"HSE06, relaxed\" is no single point, but has each structure converged again in HSE06. At each charge DFT relaxed starting structures about the site. Where a first round of those gave a form of the wanted sort, with an even number of electrons, a learned potential proposed more. The lowest form of that sort was taken, which needn't be the lowest in the cell. Where hops were searched, it then settled, step by step, into any lower minimum that it reaches with its charge kept, either over less than 0.2 eV or, if that minimum is no hop away, by a way no higher than its lowest hop. The film wasn't annealed about it. The two added O stay bonded: as a molecule at 0, a superoxide at −1 and a peroxide at −2. Unlike other even forms, the molecule was relaxed with spin, as a triplet, and has to keep at least 1.4 of its spin of 2 on its own atoms. Two separate added O may lie lower, and so may the charge −4, as two oxide ions. The first starts lay within about 3.5 Å of the chosen O, and were followed wherever they relaxed to. No dispersion correction was added, which would lower a molecule's energy in the film. Its turning and rattling are treated as harmonic vibrations, which is crude in a wide void. A formation energy has the Fermi level at the same method's conduction edge, counts O from ½O₂ at rest, and has Kumagai and Oba's correction for a charge's images. A level (q/q′) is the Fermi level at which those charges' lowest forms tie. Unless they say otherwise, levels are counted from the same method's conduction edge in the perfect cell, with its atoms at rest, so a positive one is in the band. The valence edge is that cell's highest filled level, and a level under it means that the holes would rather be in the band. Two charges' forms may lie at different places, and what is calculated from both then includes the energy of that move. A site that has no such form, as one that traps nothing, has no value. Two sites that lead to one form count once. The methods share their sites, so they can agree on a difference that is only the sites' scatter. At 30 sites of ten such defects in three compositions, r²SCAN's search was repeated with up to twice the starts and other random shakes. Of their 55 forms, 51 kept their energy within 0.05 eV. The other four differed by 0.3 to 0.5 eV (20 to 35% of r²SCAN's mean gap), two each way, so a search can miss a lower form. In cells four times as large, relaxed again in r²SCAN at the lower cutoff and with no new search, 55 formation energies moved by 0.13 eV, and 39 levels by 0.12 (root mean squares; both about 9% of that gap). Those of charged added O, of two holes and of two trapped electrons moved by up to 0.5. At the same structures, 16 r²SCAN levels differed in VASP by 0.04 eV, and 47 formation energies by 0.08 (root mean squares; 3 and 6% of that gap). From each method's conduction edge, 27 two-electron levels of added O, and of N, F or Cl in an O's place, lay on average 0.60 eV higher in r²SCAN than in the RPA with G₀W₀'s edge, and 0.42 higher in HSE06 (20 and 14% of G₀W₀'s gap). DD-PBE0's and HISS's differed from the RPA's by 2 and 4% of it (root mean squares). No energy or level of this defect in an amorphous film was compared with a measurement, so those and their trends with composition are unchecked. We found no sound measured energy of a peroxide of In, Ga or Zn. In crystals, the enthalpies of making Li₂O₂, SrO₂ and BaO₂ from their metals' oxides and O₂ were compared with measured ones, at 298 K and with r²SCAN's harmonic modes. HSE06's were too high by 0.29 eV for each added O (a root mean square; 49% of their size), which misses our bar of 0.2 eV, DD-PBE0's by 49%, HISS's by 41% and r²SCAN's by 27%. HSE06's changes between metals were off by 17% of the measured changes, within our bar of 50%. HSE06's gap of amorphous InGaZnO₄ is 21% under measured ones, and DD-PBE0's and HISS's are 8 to 9% over."], "members": [{"member": "In:Ga:Zn = 5:1:3, cooled at 10 K/ps", "note": "Over 5 of 6 sites, with a standard error of about 0.15. Hops were searched at 6 sites, which lets a form settle lower.", "r²SCAN": -0.15, "HSE06": -0.37, "DD-PBE0": -0.7, "HISS": -0.84, "HSE06, relaxed": -0.4}, {"member": "In:Ga:Zn = 5:1:6, cooled at 10 K/ps", "note": "Over 7 of 7 sites, with a standard error of about 0.07. Hops were searched at 7 sites, which lets a form settle lower.", "r²SCAN": -0.24, "HSE06": -0.48, "DD-PBE0": -0.81, "HISS": -0.96}], "agreement": {"margin": 0.21, "all methods": {"on_each_member's_sign": {"agree": 1, "disagree": 0, "too_close_to_tell": 1}, "on_each_pair's_order": {"agree": 0, "disagree": 0, "too_close_to_tell": 1}}, "HSE06 against r²SCAN": {"on_each_member's_sign": {"agree": 1, "disagree": 0, "too_close_to_tell": 1}, "on_each_pair's_order": {"agree": 0, "disagree": 0, "too_close_to_tell": 1}, "mean_difference": -0.23, "mean_absolute_difference_as_percent_of_the_mean_size": null, "mean_absolute_difference_in_changes_between_members_as_percent_of_their_mean_size": null}, "DD-PBE0 against r²SCAN": {"on_each_member's_sign": {"agree": 1, "disagree": 0, "too_close_to_tell": 1}, "on_each_pair's_order": {"agree": 0, "disagree": 0, "too_close_to_tell": 1}, "mean_difference": -0.56, "mean_absolute_difference_as_percent_of_the_mean_size": null, "mean_absolute_difference_in_changes_between_members_as_percent_of_their_mean_size": null}, "HISS against r²SCAN": {"on_each_member's_sign": {"agree": 1, "disagree": 0, "too_close_to_tell": 1}, "on_each_pair's_order": {"agree": 0, "disagree": 0, "too_close_to_tell": 1}, "mean_difference": -0.705, "mean_absolute_difference_as_percent_of_the_mean_size": null, "mean_absolute_difference_in_changes_between_members_as_percent_of_their_mean_size": null}}}, {"quantity": "the mean over sites of the level (0/−1) from the conduction edge, in eV", "methods_and_checks": ["Plane-wave PAW DFT in our DFT code, in periodic amorphous cells of about 72 metal atoms that a learned potential quenched and r²SCAN relaxed. r²SCAN found the structures, and the hybrids are single points there. DD-PBE0 has 1/ε∞ of exact exchange, and HISS is a double range-separated hybrid. Each site is an O that was chosen beside its cell's widest void. \"HSE06, relaxed\" is no single point, but has each structure converged again in HSE06. At each charge DFT relaxed starting structures about the site. Where a first round of those gave a form of the wanted sort, with an even number of electrons, a learned potential proposed more. The lowest form of that sort was taken, which needn't be the lowest in the cell. Where hops were searched, it then settled, step by step, into any lower minimum that it reaches with its charge kept, either over less than 0.2 eV or, if that minimum is no hop away, by a way no higher than its lowest hop. The film wasn't annealed about it. The two added O stay bonded: as a molecule at 0, a superoxide at −1 and a peroxide at −2. Unlike other even forms, the molecule was relaxed with spin, as a triplet, and has to keep at least 1.4 of its spin of 2 on its own atoms. Two separate added O may lie lower, and so may the charge −4, as two oxide ions. The first starts lay within about 3.5 Å of the chosen O, and were followed wherever they relaxed to. No dispersion correction was added, which would lower a molecule's energy in the film. Its turning and rattling are treated as harmonic vibrations, which is crude in a wide void. A formation energy has the Fermi level at the same method's conduction edge, counts O from ½O₂ at rest, and has Kumagai and Oba's correction for a charge's images. A level (q/q′) is the Fermi level at which those charges' lowest forms tie. Unless they say otherwise, levels are counted from the same method's conduction edge in the perfect cell, with its atoms at rest, so a positive one is in the band. The valence edge is that cell's highest filled level, and a level under it means that the holes would rather be in the band. Two charges' forms may lie at different places, and what is calculated from both then includes the energy of that move. A site that has no such form, as one that traps nothing, has no value. Two sites that lead to one form count once. The methods share their sites, so they can agree on a difference that is only the sites' scatter. At 30 sites of ten such defects in three compositions, r²SCAN's search was repeated with up to twice the starts and other random shakes. Of their 55 forms, 51 kept their energy within 0.05 eV. The other four differed by 0.3 to 0.5 eV (20 to 35% of r²SCAN's mean gap), two each way, so a search can miss a lower form. In cells four times as large, relaxed again in r²SCAN at the lower cutoff and with no new search, 55 formation energies moved by 0.13 eV, and 39 levels by 0.12 (root mean squares; both about 9% of that gap). Those of charged added O, of two holes and of two trapped electrons moved by up to 0.5. At the same structures, 16 r²SCAN levels differed in VASP by 0.04 eV, and 47 formation energies by 0.08 (root mean squares; 3 and 6% of that gap). From each method's conduction edge, 27 two-electron levels of added O, and of N, F or Cl in an O's place, lay on average 0.60 eV higher in r²SCAN than in the RPA with G₀W₀'s edge, and 0.42 higher in HSE06 (20 and 14% of G₀W₀'s gap). DD-PBE0's and HISS's differed from the RPA's by 2 and 4% of it (root mean squares). No energy or level of this defect in an amorphous film was compared with a measurement, so those and their trends with composition are unchecked. We found no sound measured energy of a peroxide of In, Ga or Zn. In crystals, the enthalpies of making Li₂O₂, SrO₂ and BaO₂ from their metals' oxides and O₂ were compared with measured ones, at 298 K and with r²SCAN's harmonic modes. HSE06's were too high by 0.29 eV for each added O (a root mean square; 49% of their size), which misses our bar of 0.2 eV, DD-PBE0's by 49%, HISS's by 41% and r²SCAN's by 27%. HSE06's changes between metals were off by 17% of the measured changes, within our bar of 50%. HSE06's gap of amorphous InGaZnO₄ is 21% under measured ones, and DD-PBE0's and HISS's are 8 to 9% over."], "members": [{"member": "In:Ga:Zn = 5:1:3, cooled at 10 K/ps", "note": "Over 6 of 6 sites, with a standard error of about 0.16. Hops were searched at 6 sites, which lets a form settle lower.", "r²SCAN": -0.33, "HSE06": -0.59, "DD-PBE0": -0.92, "HISS": -1.1, "HSE06, relaxed": -0.61}, {"member": "In:Ga:Zn = 5:1:6, cooled at 10 K/ps", "note": "Over 6 of 7 sites, with a standard error of about 0.02. Hops were searched at 7 sites, which lets a form settle lower.", "r²SCAN": -0.4, "HSE06": -0.69, "DD-PBE0": -1.03, "HISS": -1.19, "HSE06, relaxed": -0.7}], "agreement": {"margin": 0.22, "all methods": {"on_each_member's_sign": {"agree": 2, "disagree": 0}, "on_each_pair's_order": {"agree": 0, "disagree": 0, "too_close_to_tell": 1}}, "HSE06 against r²SCAN": {"on_each_member's_sign": {"agree": 2, "disagree": 0}, "on_each_pair's_order": {"agree": 0, "disagree": 0, "too_close_to_tell": 1}, "mean_difference": -0.275, "mean_absolute_difference_as_percent_of_the_mean_size": 75.3, "mean_absolute_difference_in_changes_between_members_as_percent_of_their_mean_size": null}, "DD-PBE0 against r²SCAN": {"on_each_member's_sign": {"agree": 2, "disagree": 0}, "on_each_pair's_order": {"agree": 0, "disagree": 0, "too_close_to_tell": 1}, "mean_difference": -0.61, "mean_absolute_difference_as_percent_of_the_mean_size": 167.1, "mean_absolute_difference_in_changes_between_members_as_percent_of_their_mean_size": null}, "HISS against r²SCAN": {"on_each_member's_sign": {"agree": 2, "disagree": 0}, "on_each_pair's_order": {"agree": 0, "disagree": 0, "too_close_to_tell": 1}, "mean_difference": -0.78, "mean_absolute_difference_as_percent_of_the_mean_size": 213.7, "mean_absolute_difference_in_changes_between_members_as_percent_of_their_mean_size": null}, "HSE06, relaxed against r²SCAN": {"on_each_member's_sign": {"agree": 2, "disagree": 0}, "on_each_pair's_order": {"agree": 0, "disagree": 0, "too_close_to_tell": 1}, "mean_difference": -0.29, "mean_absolute_difference_as_percent_of_the_mean_size": 79.5, "mean_absolute_difference_in_changes_between_members_as_percent_of_their_mean_size": null}}}, {"quantity": "the mean over sites of the level (−1/−2) from the conduction edge, in eV", "methods_and_checks": ["Plane-wave PAW DFT in our DFT code, in periodic amorphous cells of about 72 metal atoms that a learned potential quenched and r²SCAN relaxed. r²SCAN found the structures, and the hybrids are single points there. DD-PBE0 has 1/ε∞ of exact exchange, and HISS is a double range-separated hybrid. Each site is an O that was chosen beside its cell's widest void. \"HSE06, relaxed\" is no single point, but has each structure converged again in HSE06. At each charge DFT relaxed starting structures about the site. Where a first round of those gave a form of the wanted sort, with an even number of electrons, a learned potential proposed more. The lowest form of that sort was taken, which needn't be the lowest in the cell. Where hops were searched, it then settled, step by step, into any lower minimum that it reaches with its charge kept, either over less than 0.2 eV or, if that minimum is no hop away, by a way no higher than its lowest hop. The film wasn't annealed about it. The two added O stay bonded: as a molecule at 0, a superoxide at −1 and a peroxide at −2. Unlike other even forms, the molecule was relaxed with spin, as a triplet, and has to keep at least 1.4 of its spin of 2 on its own atoms. Two separate added O may lie lower, and so may the charge −4, as two oxide ions. The first starts lay within about 3.5 Å of the chosen O, and were followed wherever they relaxed to. No dispersion correction was added, which would lower a molecule's energy in the film. Its turning and rattling are treated as harmonic vibrations, which is crude in a wide void. A formation energy has the Fermi level at the same method's conduction edge, counts O from ½O₂ at rest, and has Kumagai and Oba's correction for a charge's images. A level (q/q′) is the Fermi level at which those charges' lowest forms tie. Unless they say otherwise, levels are counted from the same method's conduction edge in the perfect cell, with its atoms at rest, so a positive one is in the band. The valence edge is that cell's highest filled level, and a level under it means that the holes would rather be in the band. Two charges' forms may lie at different places, and what is calculated from both then includes the energy of that move. A site that has no such form, as one that traps nothing, has no value. Two sites that lead to one form count once. The methods share their sites, so they can agree on a difference that is only the sites' scatter. At 30 sites of ten such defects in three compositions, r²SCAN's search was repeated with up to twice the starts and other random shakes. Of their 55 forms, 51 kept their energy within 0.05 eV. The other four differed by 0.3 to 0.5 eV (20 to 35% of r²SCAN's mean gap), two each way, so a search can miss a lower form. In cells four times as large, relaxed again in r²SCAN at the lower cutoff and with no new search, 55 formation energies moved by 0.13 eV, and 39 levels by 0.12 (root mean squares; both about 9% of that gap). Those of charged added O, of two holes and of two trapped electrons moved by up to 0.5. At the same structures, 16 r²SCAN levels differed in VASP by 0.04 eV, and 47 formation energies by 0.08 (root mean squares; 3 and 6% of that gap). From each method's conduction edge, 27 two-electron levels of added O, and of N, F or Cl in an O's place, lay on average 0.60 eV higher in r²SCAN than in the RPA with G₀W₀'s edge, and 0.42 higher in HSE06 (20 and 14% of G₀W₀'s gap). DD-PBE0's and HISS's differed from the RPA's by 2 and 4% of it (root mean squares). No energy or level of this defect in an amorphous film was compared with a measurement, so those and their trends with composition are unchecked. We found no sound measured energy of a peroxide of In, Ga or Zn. In crystals, the enthalpies of making Li₂O₂, SrO₂ and BaO₂ from their metals' oxides and O₂ were compared with measured ones, at 298 K and with r²SCAN's harmonic modes. HSE06's were too high by 0.29 eV for each added O (a root mean square; 49% of their size), which misses our bar of 0.2 eV, DD-PBE0's by 49%, HISS's by 41% and r²SCAN's by 27%. HSE06's changes between metals were off by 17% of the measured changes, within our bar of 50%. HSE06's gap of amorphous InGaZnO₄ is 21% under measured ones, and DD-PBE0's and HISS's are 8 to 9% over."], "members": [{"member": "In:Ga:Zn = 5:1:3, cooled at 10 K/ps", "note": "Over 5 of 6 sites, with a standard error of about 0.14. Hops were searched at 6 sites, which lets a form settle lower.", "r²SCAN": 0.05, "HSE06": -0.11, "DD-PBE0": -0.43, "HISS": -0.54, "HSE06, relaxed": -0.16}, {"member": "In:Ga:Zn = 5:1:6, cooled at 10 K/ps", "note": "Over 7 of 7 sites, with a standard error of about 0.13. Hops were searched at 7 sites, which lets a form settle lower.", "r²SCAN": -0.09, "HSE06": -0.27, "DD-PBE0": -0.6, "HISS": -0.71}], "agreement": {"margin": 0.19, "all methods": {"on_each_member's_sign": {"agree": 0, "disagree": 0, "too_close_to_tell": 2}, "on_each_pair's_order": {"agree": 0, "disagree": 0, "too_close_to_tell": 1}}, "HSE06 against r²SCAN": {"on_each_member's_sign": {"agree": 0, "disagree": 0, "too_close_to_tell": 2}, "on_each_pair's_order": {"agree": 0, "disagree": 0, "too_close_to_tell": 1}, "mean_difference": -0.17, "mean_absolute_difference_as_percent_of_the_mean_size": null, "mean_absolute_difference_in_changes_between_members_as_percent_of_their_mean_size": null}, "DD-PBE0 against r²SCAN": {"on_each_member's_sign": {"agree": 0, "disagree": 0, "too_close_to_tell": 2}, "on_each_pair's_order": {"agree": 0, "disagree": 0, "too_close_to_tell": 1}, "mean_difference": -0.495, "mean_absolute_difference_as_percent_of_the_mean_size": null, "mean_absolute_difference_in_changes_between_members_as_percent_of_their_mean_size": null}, "HISS against r²SCAN": {"on_each_member's_sign": {"agree": 0, "disagree": 0, "too_close_to_tell": 2}, "on_each_pair's_order": {"agree": 0, "disagree": 0, "too_close_to_tell": 1}, "mean_difference": -0.605, "mean_absolute_difference_as_percent_of_the_mean_size": null, "mean_absolute_difference_in_changes_between_members_as_percent_of_their_mean_size": null}}}, {"quantity": "the mean over sites of the correlation energy U, which is the second electron's level less the first's, in eV", "methods_and_checks": ["Plane-wave PAW DFT in our DFT code, in periodic amorphous cells of about 72 metal atoms that a learned potential quenched and r²SCAN relaxed. r²SCAN found the structures, and the hybrids are single points there. DD-PBE0 has 1/ε∞ of exact exchange, and HISS is a double range-separated hybrid. Each site is an O that was chosen beside its cell's widest void. \"HSE06, relaxed\" is no single point, but has each structure converged again in HSE06. At each charge DFT relaxed starting structures about the site. Where a first round of those gave a form of the wanted sort, with an even number of electrons, a learned potential proposed more. The lowest form of that sort was taken, which needn't be the lowest in the cell. Where hops were searched, it then settled, step by step, into any lower minimum that it reaches with its charge kept, either over less than 0.2 eV or, if that minimum is no hop away, by a way no higher than its lowest hop. The film wasn't annealed about it. The two added O stay bonded: as a molecule at 0, a superoxide at −1 and a peroxide at −2. Unlike other even forms, the molecule was relaxed with spin, as a triplet, and has to keep at least 1.4 of its spin of 2 on its own atoms. Two separate added O may lie lower, and so may the charge −4, as two oxide ions. The first starts lay within about 3.5 Å of the chosen O, and were followed wherever they relaxed to. No dispersion correction was added, which would lower a molecule's energy in the film. Its turning and rattling are treated as harmonic vibrations, which is crude in a wide void. A formation energy has the Fermi level at the same method's conduction edge, counts O from ½O₂ at rest, and has Kumagai and Oba's correction for a charge's images. A level (q/q′) is the Fermi level at which those charges' lowest forms tie. Unless they say otherwise, levels are counted from the same method's conduction edge in the perfect cell, with its atoms at rest, so a positive one is in the band. The valence edge is that cell's highest filled level, and a level under it means that the holes would rather be in the band. Two charges' forms may lie at different places, and what is calculated from both then includes the energy of that move. A site that has no such form, as one that traps nothing, has no value. Two sites that lead to one form count once. The methods share their sites, so they can agree on a difference that is only the sites' scatter. At 30 sites of ten such defects in three compositions, r²SCAN's search was repeated with up to twice the starts and other random shakes. Of their 55 forms, 51 kept their energy within 0.05 eV. The other four differed by 0.3 to 0.5 eV (20 to 35% of r²SCAN's mean gap), two each way, so a search can miss a lower form. In cells four times as large, relaxed again in r²SCAN at the lower cutoff and with no new search, 55 formation energies moved by 0.13 eV, and 39 levels by 0.12 (root mean squares; both about 9% of that gap). Those of charged added O, of two holes and of two trapped electrons moved by up to 0.5. At the same structures, 16 r²SCAN levels differed in VASP by 0.04 eV, and 47 formation energies by 0.08 (root mean squares; 3 and 6% of that gap). From each method's conduction edge, 27 two-electron levels of added O, and of N, F or Cl in an O's place, lay on average 0.60 eV higher in r²SCAN than in the RPA with G₀W₀'s edge, and 0.42 higher in HSE06 (20 and 14% of G₀W₀'s gap). DD-PBE0's and HISS's differed from the RPA's by 2 and 4% of it (root mean squares). No energy or level of this defect in an amorphous film was compared with a measurement, so those and their trends with composition are unchecked. We found no sound measured energy of a peroxide of In, Ga or Zn. In crystals, the enthalpies of making Li₂O₂, SrO₂ and BaO₂ from their metals' oxides and O₂ were compared with measured ones, at 298 K and with r²SCAN's harmonic modes. HSE06's were too high by 0.29 eV for each added O (a root mean square; 49% of their size), which misses our bar of 0.2 eV, DD-PBE0's by 49%, HISS's by 41% and r²SCAN's by 27%. HSE06's changes between metals were off by 17% of the measured changes, within our bar of 50%. HSE06's gap of amorphous InGaZnO₄ is 21% under measured ones, and DD-PBE0's and HISS's are 8 to 9% over."], "members": [{"member": "In:Ga:Zn = 5:1:3, cooled at 10 K/ps", "note": "Over 5 of 6 sites, with a standard error of about 0.13. Hops were searched at 6 sites, which lets a form settle lower.", "r²SCAN": 0.4, "HSE06": 0.52, "DD-PBE0": 0.53, "HISS": 0.6, "HSE06, relaxed": 0.48}, {"member": "In:Ga:Zn = 5:1:6, cooled at 10 K/ps", "note": "Over 7 of 7 sites, with a standard error of about 0.13. Hops were searched at 7 sites, which lets a form settle lower.", "r²SCAN": 0.32, "HSE06": 0.42, "DD-PBE0": 0.43, "HISS": 0.5}], "agreement": {"margin": 0.19, "all methods": {"on_each_member's_sign": {"agree": 2, "disagree": 0}, "on_each_pair's_order": {"agree": 0, "disagree": 0, "too_close_to_tell": 1}}, "HSE06 against r²SCAN": {"on_each_member's_sign": {"agree": 2, "disagree": 0}, "on_each_pair's_order": {"agree": 0, "disagree": 0, "too_close_to_tell": 1}, "mean_difference": 0.11, "mean_absolute_difference_as_percent_of_the_mean_size": 30.6, "mean_absolute_difference_in_changes_between_members_as_percent_of_their_mean_size": null}, "DD-PBE0 against r²SCAN": {"on_each_member's_sign": {"agree": 2, "disagree": 0}, "on_each_pair's_order": {"agree": 0, "disagree": 0, "too_close_to_tell": 1}, "mean_difference": 0.12, "mean_absolute_difference_as_percent_of_the_mean_size": 33.3, "mean_absolute_difference_in_changes_between_members_as_percent_of_their_mean_size": null}, "HISS against r²SCAN": {"on_each_member's_sign": {"agree": 2, "disagree": 0}, "on_each_pair's_order": {"agree": 0, "disagree": 0, "too_close_to_tell": 1}, "mean_difference": 0.19, "mean_absolute_difference_as_percent_of_the_mean_size": 52.8, "mean_absolute_difference_in_changes_between_members_as_percent_of_their_mean_size": null}}}, {"quantity": "the mean over sites of the formation energy at charge 0, in eV", "methods_and_checks": ["Plane-wave PAW DFT in our DFT code, in periodic amorphous cells of about 72 metal atoms that a learned potential quenched and r²SCAN relaxed. r²SCAN found the structures, and the hybrids are single points there. DD-PBE0 has 1/ε∞ of exact exchange, and HISS is a double range-separated hybrid. Each site is an O that was chosen beside its cell's widest void. \"HSE06, relaxed\" is no single point, but has each structure converged again in HSE06. At each charge DFT relaxed starting structures about the site. Where a first round of those gave a form of the wanted sort, with an even number of electrons, a learned potential proposed more. The lowest form of that sort was taken, which needn't be the lowest in the cell. Where hops were searched, it then settled, step by step, into any lower minimum that it reaches with its charge kept, either over less than 0.2 eV or, if that minimum is no hop away, by a way no higher than its lowest hop. The film wasn't annealed about it. The two added O stay bonded: as a molecule at 0, a superoxide at −1 and a peroxide at −2. Unlike other even forms, the molecule was relaxed with spin, as a triplet, and has to keep at least 1.4 of its spin of 2 on its own atoms. Two separate added O may lie lower, and so may the charge −4, as two oxide ions. The first starts lay within about 3.5 Å of the chosen O, and were followed wherever they relaxed to. No dispersion correction was added, which would lower a molecule's energy in the film. Its turning and rattling are treated as harmonic vibrations, which is crude in a wide void. A formation energy has the Fermi level at the same method's conduction edge, counts O from ½O₂ at rest, and has Kumagai and Oba's correction for a charge's images. A level (q/q′) is the Fermi level at which those charges' lowest forms tie. Unless they say otherwise, levels are counted from the same method's conduction edge in the perfect cell, with its atoms at rest, so a positive one is in the band. The valence edge is that cell's highest filled level, and a level under it means that the holes would rather be in the band. Two charges' forms may lie at different places, and what is calculated from both then includes the energy of that move. A site that has no such form, as one that traps nothing, has no value. Two sites that lead to one form count once. The methods share their sites, so they can agree on a difference that is only the sites' scatter. At 30 sites of ten such defects in three compositions, r²SCAN's search was repeated with up to twice the starts and other random shakes. Of their 55 forms, 51 kept their energy within 0.05 eV. The other four differed by 0.3 to 0.5 eV (20 to 35% of r²SCAN's mean gap), two each way, so a search can miss a lower form. In cells four times as large, relaxed again in r²SCAN at the lower cutoff and with no new search, 55 formation energies moved by 0.13 eV, and 39 levels by 0.12 (root mean squares; both about 9% of that gap). Those of charged added O, of two holes and of two trapped electrons moved by up to 0.5. At the same structures, 16 r²SCAN levels differed in VASP by 0.04 eV, and 47 formation energies by 0.08 (root mean squares; 3 and 6% of that gap). From each method's conduction edge, 27 two-electron levels of added O, and of N, F or Cl in an O's place, lay on average 0.60 eV higher in r²SCAN than in the RPA with G₀W₀'s edge, and 0.42 higher in HSE06 (20 and 14% of G₀W₀'s gap). DD-PBE0's and HISS's differed from the RPA's by 2 and 4% of it (root mean squares). No energy or level of this defect in an amorphous film was compared with a measurement, so those and their trends with composition are unchecked. We found no sound measured energy of a peroxide of In, Ga or Zn. In crystals, the enthalpies of making Li₂O₂, SrO₂ and BaO₂ from their metals' oxides and O₂ were compared with measured ones, at 298 K and with r²SCAN's harmonic modes. HSE06's were too high by 0.29 eV for each added O (a root mean square; 49% of their size), which misses our bar of 0.2 eV, DD-PBE0's by 49%, HISS's by 41% and r²SCAN's by 27%. HSE06's changes between metals were off by 17% of the measured changes, within our bar of 50%. HSE06's gap of amorphous InGaZnO₄ is 21% under measured ones, and DD-PBE0's and HISS's are 8 to 9% over."], "members": [{"member": "In:Ga:Zn = 5:1:3, cooled at 10 K/ps", "note": "Over 6 of 6 sites, with a standard error of about 0.21. Hops were searched at 6 sites, which lets a form settle lower.", "r²SCAN": 0.69, "HSE06": 1.22, "DD-PBE0": 1.21, "HISS": 1.16, "HSE06, relaxed": 1.18}, {"member": "In:Ga:Zn = 5:1:6, cooled at 10 K/ps", "note": "Over 6 of 7 sites, with a standard error of about 0.10. Hops were searched at 7 sites, which lets a form settle lower.", "r²SCAN": 0.7, "HSE06": 1.25, "DD-PBE0": 1.24, "HISS": 1.19, "HSE06, relaxed": 1.22}], "agreement": {"margin": 0.29, "all methods": {"on_each_member's_sign": {"agree": 2, "disagree": 0}, "on_each_pair's_order": {"agree": 0, "disagree": 0, "too_close_to_tell": 1}}, "HSE06 against r²SCAN": {"on_each_member's_sign": {"agree": 2, "disagree": 0}, "on_each_pair's_order": {"agree": 0, "disagree": 0, "too_close_to_tell": 1}, "mean_difference": 0.54, "mean_absolute_difference_as_percent_of_the_mean_size": 77.7, "mean_absolute_difference_in_changes_between_members_as_percent_of_their_mean_size": null}, "DD-PBE0 against r²SCAN": {"on_each_member's_sign": {"agree": 2, "disagree": 0}, "on_each_pair's_order": {"agree": 0, "disagree": 0, "too_close_to_tell": 1}, "mean_difference": 0.53, "mean_absolute_difference_as_percent_of_the_mean_size": 76.3, "mean_absolute_difference_in_changes_between_members_as_percent_of_their_mean_size": null}, "HISS against r²SCAN": {"on_each_member's_sign": {"agree": 2, "disagree": 0}, "on_each_pair's_order": {"agree": 0, "disagree": 0, "too_close_to_tell": 1}, "mean_difference": 0.48, "mean_absolute_difference_as_percent_of_the_mean_size": 69.1, "mean_absolute_difference_in_changes_between_members_as_percent_of_their_mean_size": null}, "HSE06, relaxed against r²SCAN": {"on_each_member's_sign": {"agree": 2, "disagree": 0}, "on_each_pair's_order": {"agree": 0, "disagree": 0, "too_close_to_tell": 1}, "mean_difference": 0.505, "mean_absolute_difference_as_percent_of_the_mean_size": 72.7, "mean_absolute_difference_in_changes_between_members_as_percent_of_their_mean_size": null}}}, {"quantity": "the mean over sites of the formation energy at charge −1, in eV", "methods_and_checks": ["Plane-wave PAW DFT in our DFT code, in periodic amorphous cells of about 72 metal atoms that a learned potential quenched and r²SCAN relaxed. r²SCAN found the structures, and the hybrids are single points there. DD-PBE0 has 1/ε∞ of exact exchange, and HISS is a double range-separated hybrid. Each site is an O that was chosen beside its cell's widest void. \"HSE06, relaxed\" is no single point, but has each structure converged again in HSE06. At each charge DFT relaxed starting structures about the site. Where a first round of those gave a form of the wanted sort, with an even number of electrons, a learned potential proposed more. The lowest form of that sort was taken, which needn't be the lowest in the cell. Where hops were searched, it then settled, step by step, into any lower minimum that it reaches with its charge kept, either over less than 0.2 eV or, if that minimum is no hop away, by a way no higher than its lowest hop. The film wasn't annealed about it. The two added O stay bonded: as a molecule at 0, a superoxide at −1 and a peroxide at −2. Unlike other even forms, the molecule was relaxed with spin, as a triplet, and has to keep at least 1.4 of its spin of 2 on its own atoms. Two separate added O may lie lower, and so may the charge −4, as two oxide ions. The first starts lay within about 3.5 Å of the chosen O, and were followed wherever they relaxed to. No dispersion correction was added, which would lower a molecule's energy in the film. Its turning and rattling are treated as harmonic vibrations, which is crude in a wide void. A formation energy has the Fermi level at the same method's conduction edge, counts O from ½O₂ at rest, and has Kumagai and Oba's correction for a charge's images. A level (q/q′) is the Fermi level at which those charges' lowest forms tie. Unless they say otherwise, levels are counted from the same method's conduction edge in the perfect cell, with its atoms at rest, so a positive one is in the band. The valence edge is that cell's highest filled level, and a level under it means that the holes would rather be in the band. Two charges' forms may lie at different places, and what is calculated from both then includes the energy of that move. A site that has no such form, as one that traps nothing, has no value. Two sites that lead to one form count once. The methods share their sites, so they can agree on a difference that is only the sites' scatter. At 30 sites of ten such defects in three compositions, r²SCAN's search was repeated with up to twice the starts and other random shakes. Of their 55 forms, 51 kept their energy within 0.05 eV. The other four differed by 0.3 to 0.5 eV (20 to 35% of r²SCAN's mean gap), two each way, so a search can miss a lower form. In cells four times as large, relaxed again in r²SCAN at the lower cutoff and with no new search, 55 formation energies moved by 0.13 eV, and 39 levels by 0.12 (root mean squares; both about 9% of that gap). Those of charged added O, of two holes and of two trapped electrons moved by up to 0.5. At the same structures, 16 r²SCAN levels differed in VASP by 0.04 eV, and 47 formation energies by 0.08 (root mean squares; 3 and 6% of that gap). From each method's conduction edge, 27 two-electron levels of added O, and of N, F or Cl in an O's place, lay on average 0.60 eV higher in r²SCAN than in the RPA with G₀W₀'s edge, and 0.42 higher in HSE06 (20 and 14% of G₀W₀'s gap). DD-PBE0's and HISS's differed from the RPA's by 2 and 4% of it (root mean squares). No energy or level of this defect in an amorphous film was compared with a measurement, so those and their trends with composition are unchecked. We found no sound measured energy of a peroxide of In, Ga or Zn. In crystals, the enthalpies of making Li₂O₂, SrO₂ and BaO₂ from their metals' oxides and O₂ were compared with measured ones, at 298 K and with r²SCAN's harmonic modes. HSE06's were too high by 0.29 eV for each added O (a root mean square; 49% of their size), which misses our bar of 0.2 eV, DD-PBE0's by 49%, HISS's by 41% and r²SCAN's by 27%. HSE06's changes between metals were off by 17% of the measured changes, within our bar of 50%. HSE06's gap of amorphous InGaZnO₄ is 21% under measured ones, and DD-PBE0's and HISS's are 8 to 9% over."], "members": [{"member": "In:Ga:Zn = 5:1:3, cooled at 10 K/ps", "note": "Over 6 of 6 sites, with a standard error of about 0.12. Hops were searched at 6 sites, which lets a form settle lower.", "r²SCAN": 0.36, "HSE06": 0.63, "DD-PBE0": 0.29, "HISS": 0.06, "HSE06, relaxed": 0.57}, {"member": "In:Ga:Zn = 5:1:6, cooled at 10 K/ps", "note": "Over 7 of 7 sites, with a standard error of about 0.09. Hops were searched at 7 sites, which lets a form settle lower.", "r²SCAN": 0.31, "HSE06": 0.58, "DD-PBE0": 0.24, "HISS": 0.01, "HSE06, relaxed": 0.53}], "agreement": {"margin": 0.17, "all methods": {"on_each_member's_sign": {"agree": 0, "disagree": 0, "too_close_to_tell": 2}, "on_each_pair's_order": {"agree": 0, "disagree": 0, "too_close_to_tell": 1}}, "HSE06 against r²SCAN": {"on_each_member's_sign": {"agree": 2, "disagree": 0}, "on_each_pair's_order": {"agree": 0, "disagree": 0, "too_close_to_tell": 1}, "mean_difference": 0.27, "mean_absolute_difference_as_percent_of_the_mean_size": 80.6, "mean_absolute_difference_in_changes_between_members_as_percent_of_their_mean_size": null}, "DD-PBE0 against r²SCAN": {"on_each_member's_sign": {"agree": 2, "disagree": 0}, "on_each_pair's_order": {"agree": 0, "disagree": 0, "too_close_to_tell": 1}, "mean_difference": -0.07, "mean_absolute_difference_as_percent_of_the_mean_size": 20.9, "mean_absolute_difference_in_changes_between_members_as_percent_of_their_mean_size": null}, "HISS against r²SCAN": {"on_each_member's_sign": {"agree": 0, "disagree": 0, "too_close_to_tell": 2}, "on_each_pair's_order": {"agree": 0, "disagree": 0, "too_close_to_tell": 1}, "mean_difference": -0.3, "mean_absolute_difference_as_percent_of_the_mean_size": 89.6, "mean_absolute_difference_in_changes_between_members_as_percent_of_their_mean_size": null}, "HSE06, relaxed against r²SCAN": {"on_each_member's_sign": {"agree": 2, "disagree": 0}, "on_each_pair's_order": {"agree": 0, "disagree": 0, "too_close_to_tell": 1}, "mean_difference": 0.215, "mean_absolute_difference_as_percent_of_the_mean_size": 64.2, "mean_absolute_difference_in_changes_between_members_as_percent_of_their_mean_size": null}}}, {"quantity": "the mean over sites of the formation energy at charge −2, in eV", "methods_and_checks": ["Plane-wave PAW DFT in our DFT code, in periodic amorphous cells of about 72 metal atoms that a learned potential quenched and r²SCAN relaxed. r²SCAN found the structures, and the hybrids are single points there. DD-PBE0 has 1/ε∞ of exact exchange, and HISS is a double range-separated hybrid. Each site is an O that was chosen beside its cell's widest void. \"HSE06, relaxed\" is no single point, but has each structure converged again in HSE06. At each charge DFT relaxed starting structures about the site. Where a first round of those gave a form of the wanted sort, with an even number of electrons, a learned potential proposed more. The lowest form of that sort was taken, which needn't be the lowest in the cell. Where hops were searched, it then settled, step by step, into any lower minimum that it reaches with its charge kept, either over less than 0.2 eV or, if that minimum is no hop away, by a way no higher than its lowest hop. The film wasn't annealed about it. The two added O stay bonded: as a molecule at 0, a superoxide at −1 and a peroxide at −2. Unlike other even forms, the molecule was relaxed with spin, as a triplet, and has to keep at least 1.4 of its spin of 2 on its own atoms. Two separate added O may lie lower, and so may the charge −4, as two oxide ions. The first starts lay within about 3.5 Å of the chosen O, and were followed wherever they relaxed to. No dispersion correction was added, which would lower a molecule's energy in the film. Its turning and rattling are treated as harmonic vibrations, which is crude in a wide void. A formation energy has the Fermi level at the same method's conduction edge, counts O from ½O₂ at rest, and has Kumagai and Oba's correction for a charge's images. A level (q/q′) is the Fermi level at which those charges' lowest forms tie. Unless they say otherwise, levels are counted from the same method's conduction edge in the perfect cell, with its atoms at rest, so a positive one is in the band. The valence edge is that cell's highest filled level, and a level under it means that the holes would rather be in the band. Two charges' forms may lie at different places, and what is calculated from both then includes the energy of that move. A site that has no such form, as one that traps nothing, has no value. Two sites that lead to one form count once. The methods share their sites, so they can agree on a difference that is only the sites' scatter. At 30 sites of ten such defects in three compositions, r²SCAN's search was repeated with up to twice the starts and other random shakes. Of their 55 forms, 51 kept their energy within 0.05 eV. The other four differed by 0.3 to 0.5 eV (20 to 35% of r²SCAN's mean gap), two each way, so a search can miss a lower form. In cells four times as large, relaxed again in r²SCAN at the lower cutoff and with no new search, 55 formation energies moved by 0.13 eV, and 39 levels by 0.12 (root mean squares; both about 9% of that gap). Those of charged added O, of two holes and of two trapped electrons moved by up to 0.5. At the same structures, 16 r²SCAN levels differed in VASP by 0.04 eV, and 47 formation energies by 0.08 (root mean squares; 3 and 6% of that gap). From each method's conduction edge, 27 two-electron levels of added O, and of N, F or Cl in an O's place, lay on average 0.60 eV higher in r²SCAN than in the RPA with G₀W₀'s edge, and 0.42 higher in HSE06 (20 and 14% of G₀W₀'s gap). DD-PBE0's and HISS's differed from the RPA's by 2 and 4% of it (root mean squares). No energy or level of this defect in an amorphous film was compared with a measurement, so those and their trends with composition are unchecked. We found no sound measured energy of a peroxide of In, Ga or Zn. In crystals, the enthalpies of making Li₂O₂, SrO₂ and BaO₂ from their metals' oxides and O₂ were compared with measured ones, at 298 K and with r²SCAN's harmonic modes. HSE06's were too high by 0.29 eV for each added O (a root mean square; 49% of their size), which misses our bar of 0.2 eV, DD-PBE0's by 49%, HISS's by 41% and r²SCAN's by 27%. HSE06's changes between metals were off by 17% of the measured changes, within our bar of 50%. HSE06's gap of amorphous InGaZnO₄ is 21% under measured ones, and DD-PBE0's and HISS's are 8 to 9% over."], "members": [{"member": "In:Ga:Zn = 5:1:3, cooled at 10 K/ps", "note": "Over 5 of 6 sites, with a standard error of about 0.12. Hops were searched at 6 sites, which lets a form settle lower.", "r²SCAN": 0.47, "HSE06": 0.59, "DD-PBE0": -0.07, "HISS": -0.39, "HSE06, relaxed": 0.49}, {"member": "In:Ga:Zn = 5:1:6, cooled at 10 K/ps", "note": "Over 7 of 7 sites, with a standard error of about 0.10. Hops were searched at 7 sites, which lets a form settle lower.", "r²SCAN": 0.23, "HSE06": 0.32, "DD-PBE0": -0.36, "HISS": -0.7}], "agreement": {"margin": 0.16, "all methods": {"on_each_member's_sign": {"agree": 0, "disagree": 2}, "on_each_pair's_order": {"agree": 1, "disagree": 0}}, "HSE06 against r²SCAN": {"on_each_member's_sign": {"agree": 2, "disagree": 0}, "on_each_pair's_order": {"agree": 1, "disagree": 0}, "mean_difference": 0.105, "mean_absolute_difference_as_percent_of_the_mean_size": 30.0, "mean_absolute_difference_in_changes_between_members_as_percent_of_their_mean_size": 12.5}, "DD-PBE0 against r²SCAN": {"on_each_member's_sign": {"agree": 0, "disagree": 1, "too_close_to_tell": 1}, "on_each_pair's_order": {"agree": 1, "disagree": 0}, "mean_difference": -0.565, "mean_absolute_difference_as_percent_of_the_mean_size": 161.4, "mean_absolute_difference_in_changes_between_members_as_percent_of_their_mean_size": 20.8}, "HISS against r²SCAN": {"on_each_member's_sign": {"agree": 0, "disagree": 2}, "on_each_pair's_order": {"agree": 1, "disagree": 0}, "mean_difference": -0.895, "mean_absolute_difference_as_percent_of_the_mean_size": 255.7, "mean_absolute_difference_in_changes_between_members_as_percent_of_their_mean_size": 29.2}}}]}